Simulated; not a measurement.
{"material": "amorphous La₀.₅Tb₀.₅O₁.₀₉N₀.₂₇ on Si", "family": "amorphous insulators on silicon, germanium and other cubic channels", "design": {"channel": "Si", "host": "Tb", "guest": "La", "share": 0.5, "nitrogen": 0.2}, "what": "one periodic stack of amorphous La₀.₅Tb₀.₅O₁.₀₉N₀.₂₇ and Si(001), with two interfaces", "formula": "La23Tb23N16O61Si88", "method": "A stack is periodic, with two abrupt interfaces on Si(001), and has no native oxide, interlayer, hydrogen or fixed charge. The insulator has just enough extra anions to take the electrons of the faces' cut bonds. The insulator was melted and quenched between the faces by the learned potential PET-MAD, with every mass set to 25 u, under restraints that keep the channel whole, its back bonds free of anions, the anions apart and the film unpolarised. Then r²SCAN relaxed it for up to about eight steps at one k-point, with the channel's inner planes held, and lined up the two sides by the potentials at their atoms. The insulator's edges are medians over 6 cells of the glass alone, which PET-MAD quenched and r²SCAN relaxed. They are from PBE0 with 1/ε∞ of exact exchange, in one snapshot of PET-MAD's zero-point and 300 K vibrations. The channel's edges are HSE06's at r²SCAN's lattice, with the valence edge raised as spin–orbit coupling raises r²SCAN's. The code is our DFT code, but for the channel's lattice and spin–orbit shift and the glass's ε∞, which are VASP's.", "check_against_measurements": {"summary": "This method failed its check, against internal photoemission from one group on 12 channels and photoemission from seven groups on silicon. Between channels, a change in the insulator's conduction edge over the channel's valence edge was 0.68 eV off (root mean square), where 0.5 was allowed and predicting no change gives 0.70. A change of insulator was 0.69 eV off for electrons, against 0.64, and 0.87 for holes, against 0.92. Without silica, both were about twice as far off as predicting no change. Against internal photoemission, the conduction edges of insulators other than silica lay 0.5 eV too low on silicon, on average, and 0.5 eV too high on germanium. Barriers for holes were 0.7 eV too high on average, and Al₂O₃'s and HfO₂'s on silicon 0.9 to 2.3 eV too high. Nine of the alloy channels weren't compared, SiGe among them. The channel's gap, which the barrier for electrons subtracts, is unchecked, as are the density, the permittivity and the bonds.", "properties": {}}, "known_limit": "Where our DFT code holds a lanthanide's 4f shell in the core, it uses pslibrary's PAW files with an added f projector. That projector was set by agreement with VASP, so a repeat in VASP isn't wholly independent.", "caveats": ["The potential feels no long-range field, and it sets where the ions near the interface end up, and so the interface's dipole. Melting eight pairs again in r²SCAN moved their mean barriers by up to 0.7 eV, and the standard errors leave that out.", "A stack has a gap if r²SCAN gives it over 0.3 eV at its one k-point. The others are averaged in, and the mean is unsound if they are the majority.", "The learned potential treated Tb as Y. DFT has Tb with its 4f shell in the core, so the edges leave out any 4f levels.", "By our own rule, a cell is partly crystallised if its cations' strongest Bragg peak is over half a perfect crystal's. Glassy ones have 0.15 to 0.4 of it, and some lie between.", "The hybrid's gaps of these glasses can miss those of real films by about 2 eV either way. Silica's is 9.9 eV against a measured 8.9 (Afanas'ev and Stesmans, 2000)."], "against_photoemission": "This very pair wasn't compared. In the check's AlLaO₃ on Si, the insulator's conduction edge over the channel's valence edge is within 0.1 eV of one group's measured value, and the barrier for holes is 0.36 eV above what follows from that group's gap of the insulator. In the check's LaLuO₃ on Si, the insulator's conduction edge over the channel's valence edge is 0.12 eV below one group's measured value, and the barrier for holes is 0.21 eV above what follows from that group's gap of the insulator. In the check's LaScO₃ on Si, the insulator's conduction edge over the channel's valence edge is 0.18 eV below one group's measured value, and the barrier for holes is within 0.1 eV of what follows from that group's gap of the insulator. Nitrogen moves the valence edge, and this design may miss by another amount.", "this_stack": {"electron_barrier_ev": 0.235, "hole_barrier_ev": 2.064, "r2scan_gap_at_one_k_point_ev": 0.061}, "mean_of_all_stacks": {"electron_barrier_ev": 1.072, "hole_barrier_ev": 1.227, "percent_with_a_gap": 80.0}, "partly_crystallised": false, "strongest_bragg_peak_of_the_cations": 0.29, "mean_atom_of_the_channel_faces": {"bonds_to_insulator_anions": 1.938, "bonds_to_insulator_cations": 0.0, "bonds_along_the_face": 0.0, "share_with_under_four_bonds": 0.062}, "largest_force_left_ev_angstrom": 0.607, "quench_ps": 14.1, "structure_from_learned_potential": {"lattice_angstrom": [[10.88, 0.0, 0.0], [0.0, 10.88, 0.0], [0.0, 0.0, 32.665]], "sites_fractional": [["Si", 0.9611, 0.982, 0.423], ["Si", 0.2677, 0.2875, 0.4181], ["Si", 0.005, 0.5226, 0.4176], ["Si", 0.2286, 0.7301, 0.4146], ["Si", 0.519, 0.0231, 0.4121], ["Si", 0.7263, 0.2319, 0.416], ["Si", 0.474, 0.476, 0.4226], ["Si", 0.7718, 0.7698, 0.4256], ["Si", 0.1191, 0.3791, 0.3751], ["Si", 0.3696, 0.1343, 0.3748], ["Si", 0.1159, 0.881, 0.3765], ["Si", 0.3782, 0.6222, 0.3764], ["Si", 0.6201, 0.3803, 0.3773], ["Si", 0.8717, 0.1237, 0.3758], ["Si", 0.6291, 0.8703, 0.3771], ["Si", 0.8669, 0.6328, 0.3762], ["Si", 0.999, 0.2489, 0.334], ["Si", 0.2478, 0.0005, 0.3343], ["Si", 0.9971, 0.7511, 0.3338], ["Si", 0.2499, 0.501, 0.3337], ["Si", 0.5009, 0.2532, 0.3334], ["Si", 0.7484, 0.9974, 0.3337], ["Si", 0.5006, 0.7498, 0.3345], ["Si", 0.7489, 0.5012, 0.3346], ["Si", 0.125, 0.125, 0.2914], ["Si", 0.375, 0.375, 0.2914], ["Si", 0.125, 0.625, 0.2914], ["Si", 0.375, 0.875, 0.2914], ["Si", 0.625, 0.125, 0.2914], ["Si", 0.875, 0.375, 0.2914], ["Si", 0.625, 0.625, 0.2914], ["Si", 0.875, 0.875, 0.2914], ["Si", 0.0, 0.0, 0.2498], ["Si", 0.25, 0.25, 0.2498], ["Si", 0.0, 0.5, 0.2498], ["Si", 0.25, 0.75, 0.2498], ["Si", 0.5, 0.0, 0.2498], ["Si", 0.75, 0.25, 0.2498], ["Si", 0.5, 0.5, 0.2498], ["Si", 0.75, 0.75, 0.2498], ["Si", 0.125, 0.375, 0.2082], ["Si", 0.375, 0.125, 0.2082], ["Si", 0.125, 0.875, 0.2082], ["Si", 0.375, 0.625, 0.2082], ["Si", 0.625, 0.375, 0.2082], ["Si", 0.875, 0.125, 0.2082], ["Si", 0.625, 0.875, 0.2082], ["Si", 0.875, 0.625, 0.2082], ["Si", 0.0, 0.25, 0.1665], ["Si", 0.25, 0.0, 0.1665], ["Si", 0.0, 0.75, 0.1665], ["Si", 0.25, 0.5, 0.1665], ["Si", 0.5, 0.25, 0.1665], ["Si", 0.75, 0.0, 0.1665], ["Si", 0.5, 0.75, 0.1665], ["Si", 0.75, 0.5, 0.1665], ["Si", 0.125, 0.125, 0.1249], ["Si", 0.375, 0.375, 0.1249], ["Si", 0.125, 0.625, 0.1249], ["Si", 0.375, 0.875, 0.1249], ["Si", 0.625, 0.125, 0.1249], ["Si", 0.875, 0.375, 0.1249], ["Si", 0.625, 0.625, 0.1249], ["Si", 0.875, 0.875, 0.1249], ["Si", 0.9995, 0.9983, 0.0826], ["Si", 0.2551, 0.2458, 0.081], ["Si", 0.0031, 0.4943, 0.0825], ["Si", 0.2486, 0.7552, 0.0813], ["Si", 0.4994, 0.9983, 0.0803], ["Si", 0.7543, 0.2499, 0.0829], ["Si", 0.4966, 0.503, 0.0823], ["Si", 0.7502, 0.7519, 0.0834], ["Si", 0.1326, 0.3724, 0.0392], ["Si", 0.3776, 0.122, 0.0351], ["Si", 0.1177, 0.8752, 0.038], ["Si", 0.3764, 0.6338, 0.0391], ["Si", 0.6258, 0.3753, 0.0432], ["Si", 0.8864, 0.1309, 0.0404], ["Si", 0.6299, 0.8739, 0.0391], ["Si", 0.8732, 0.6216, 0.044], ["Si", 0.0274, 0.2357, 0.9928], ["Si", 0.2228, 0.0163, 0.9933], ["Si", 0.0146, 0.7123, 0.9986], ["Si", 0.2358, 0.5237, 0.9979], ["Si", 0.5348, 0.2368, 0.9967], ["Si", 0.739, 0.0263, 0.0001], ["Si", 0.5282, 0.7281, 0.9951], ["Si", 0.734, 0.5142, 0.001], ["N", 0.8693, 0.8771, 0.4437], ["O", 0.2379, 0.0309, 0.5247], ["Tb", 0.3989, 0.073, 0.6556], ["O", 0.2897, 0.1406, 0.6018], ["O", 0.1425, 0.3675, 0.899], ["O", 0.0114, 0.0638, 0.6108], ["La", 0.4186, 0.9668, 0.558], ["O", 0.9194, 0.1226, 0.8869], ["O", 0.2705, 0.8278, 0.721], ["O", 0.5015, 0.7885, 0.9494], ["La", 0.4706, 0.189, 0.8465], ["O", 0.3731, 0.0946, 0.7892], ["Tb", 0.7349, 0.4201, 0.8412], ["O", 0.742, 0.5385, 0.5436], ["O", 0.5904, 0.7507, 0.7482], ["La", 0.8, 0.8154, 0.531], ["La", 0.817, 0.0144, 0.6286], ["O", 0.6253, 0.1227, 0.4303], ["La", 0.7376, 0.77, 0.9306], ["Tb", 0.0789, 0.8497, 0.6986], ["Tb", 0.8034, 0.6849, 0.6513], ["O", 0.8155, 0.0383, 0.5447], ["O", 0.0684, 0.6093, 0.8774], ["O", 0.4621, 0.974, 0.4555], ["Tb", 0.971, 0.5058, 0.757], ["N", 0.9577, 0.4845, 0.4661], ["O", 0.1948, 0.2247, 0.4567], ["N", 0.3788, 0.5458, 0.7186], ["O", 0.5588, 0.9359, 0.8454], ["La", 0.9477, 0.4237, 0.5697], ["O", 0.888, 0.3638, 0.7988], ["Tb", 0.9996, 0.4987, 0.9291], ["N", 0.3711, 0.3772, 0.439], ["O", 0.8634, 0.8557, 0.6866], ["O", 0.355, 0.8054, 0.8033], ["N", 0.8073, 0.5775, 0.7195], ["Tb", 0.4942, 0.5212, 0.9227], ["O", 0.917, 0.5273, 0.6347], ["La", 0.9912, 0.7612, 0.8351], ["La", 0.4919, 0.7524, 0.4771], ["N", 0.1376, 0.1357, 0.9724], ["O", 0.8671, 0.8645, 0.8833], ["N", 0.2656, 0.7802, 0.4621], ["La", 0.0925, 0.6787, 0.4984], ["O", 0.0933, 0.0565, 0.7035], ["Tb", 0.134, 0.1925, 0.6466], ["O", 0.6567, 0.5833, 0.8836], ["N", 0.0391, 0.3688, 0.7095], ["O", 0.2457, 0.9258, 0.9535], ["La", 0.3548, 0.881, 0.8946], ["La", 0.4351, 0.7541, 0.6803], ["O", 0.6027, 0.5049, 0.7986], ["La", 0.2505, 0.3209, 0.7469], ["Tb", 0.621, 0.2547, 0.5914], ["Tb", 0.2446, 0.5153, 0.8626], ["O", 0.0186, 0.0581, 0.4626], ["O", 0.8128, 0.4509, 0.9637], ["La", 0.9519, 0.1542, 0.7449], ["O", 0.6043, 0.6209, 0.652], ["La", 0.2413, 0.0057, 0.4567], ["O", 0.019, 0.2527, 0.5293], ["N", 0.0414, 0.7172, 0.759], ["La", 0.19, 0.9816, 0.7937], ["Tb", 0.7409, 0.5067, 0.4789], ["O", 0.3959, 0.3764, 0.879], ["La", 0.0181, 0.9634, 0.924], ["Tb", 0.997, 0.2714, 0.4663], ["Tb", 0.2592, 0.6665, 0.763], ["Tb", 0.806, 0.7721, 0.7469], ["La", 0.022, 0.2703, 0.8489], ["N", 0.7159, 0.7038, 0.4684], ["O", 0.8062, 0.9731, 0.9583], ["O", 0.4987, 0.9897, 0.7068], ["Tb", 0.4343, 0.4202, 0.6619], ["O", 0.7771, 0.271, 0.4622], ["O", 0.1466, 0.9085, 0.8626], ["N", 0.1108, 0.6016, 0.9819], ["N", 0.6449, 0.1373, 0.9824], ["Tb", 0.8264, 0.3797, 0.6732], ["O", 0.3643, 0.8845, 0.6246], ["La", 0.5438, 0.5917, 0.5818], ["O", 0.1188, 0.3604, 0.6115], ["O", 0.7634, 0.817, 0.6025], ["Tb", 0.2366, 0.7307, 0.5936], ["O", 0.9518, 0.9856, 0.7927], ["O", 0.6182, 0.3623, 0.6952], ["O", 0.4051, 0.7329, 0.5471], ["O", 0.8129, 0.1732, 0.6901], ["O", 0.4966, 0.3115, 0.9545], ["O", 0.539, 0.533, 0.4637], ["O", 0.1929, 0.4908, 0.7974], ["O", 0.8079, 0.307, 0.6098], ["Tb", 0.2963, 0.2722, 0.932], ["O", 0.3401, 0.6032, 0.6299], ["La", 0.3277, 0.2812, 0.5526], ["O", 0.1225, 0.5918, 0.56], ["Tb", 0.6253, 0.1573, 0.7099], ["N", 0.3244, 0.2545, 0.6831], ["O", 0.3921, 0.647, 0.8797], ["O", 0.1188, 0.6245, 0.4239], ["O", 0.0185, 0.844, 0.5343], ["N", 0.475, 0.393, 0.5921], ["La", 0.7811, 0.2392, 0.9301], ["La", 0.7704, 0.0055, 0.8348], ["La", 0.1271, 0.5209, 0.6565], ["O", 0.674, 0.2388, 0.8634], ["O", 0.5919, 0.117, 0.6395], ["O", 0.8816, 0.389, 0.8869], ["O", 0.3509, 0.1093, 0.8941], ["N", 0.6269, 0.6116, 0.9792], ["N", 0.5172, 0.1601, 0.5413], ["La", 0.564, 0.6983, 0.8284], ["O", 0.1267, 0.1922, 0.7897], ["O", 0.1057, 0.7343, 0.646], ["Tb", 0.6027, 0.5402, 0.7334], ["O", 0.6001, 0.9006, 0.5202], ["Tb", 0.4993, 0.9403, 0.7714], ["Tb", 0.6603, 0.0846, 0.502], ["Tb", 0.0298, 0.0481, 0.5437], ["O", 0.7757, 0.774, 0.8128], ["O", 0.3107, 0.4748, 0.9573], ["O", 0.669, 0.0683, 0.7702], ["O", 0.9384, 0.748, 0.9562]]}, "structure_after_r2scan": {"lattice_angstrom": [[10.88, 0.0, 0.0], [0.0, 10.88, 0.0], [0.0, 0.0, 32.665]], "sites_fractional": [["Si", 0.9662, 0.9823, 0.4219], ["Si", 0.2661, 0.2845, 0.4165], ["Si", 0.0111, 0.5246, 0.4204], ["Si", 0.2294, 0.7332, 0.4148], ["Si", 0.5245, 0.0216, 0.413], ["Si", 0.7293, 0.2315, 0.4158], ["Si", 0.4771, 0.4762, 0.4213], ["Si", 0.7717, 0.7695, 0.4245], ["Si", 0.1179, 0.3813, 0.3751], ["Si", 0.3724, 0.1316, 0.3754], ["Si", 0.1171, 0.8807, 0.3765], ["Si", 0.3789, 0.6251, 0.3764], ["Si", 0.6218, 0.3785, 0.3767], ["Si", 0.8752, 0.1252, 0.3756], ["Si", 0.63, 0.8696, 0.3762], ["Si", 0.8702, 0.6303, 0.3773], ["Si", 0.9994, 0.2507, 0.3335], ["Si", 0.2489, 0.0008, 0.3342], ["Si", 0.9978, 0.7499, 0.334], ["Si", 0.2508, 0.5019, 0.334], ["Si", 0.5013, 0.2521, 0.3334], ["Si", 0.7502, 0.9984, 0.3337], ["Si", 0.5003, 0.7506, 0.3338], ["Si", 0.75, 0.501, 0.3347], ["Si", 0.125, 0.125, 0.2914], ["Si", 0.375, 0.375, 0.2914], ["Si", 0.125, 0.625, 0.2914], ["Si", 0.375, 0.875, 0.2914], ["Si", 0.625, 0.125, 0.2914], ["Si", 0.875, 0.375, 0.2914], ["Si", 0.625, 0.625, 0.2914], ["Si", 0.875, 0.875, 0.2914], ["Si", 0.0, 0.0, 0.2498], ["Si", 0.25, 0.25, 0.2498], ["Si", 0.0, 0.5, 0.2498], ["Si", 0.25, 0.75, 0.2498], ["Si", 0.5, 0.0, 0.2498], ["Si", 0.75, 0.25, 0.2498], ["Si", 0.5, 0.5, 0.2498], ["Si", 0.75, 0.75, 0.2498], ["Si", 0.125, 0.375, 0.2082], ["Si", 0.375, 0.125, 0.2082], ["Si", 0.125, 0.875, 0.2082], ["Si", 0.375, 0.625, 0.2082], ["Si", 0.625, 0.375, 0.2082], ["Si", 0.875, 0.125, 0.2082], ["Si", 0.625, 0.875, 0.2082], ["Si", 0.875, 0.625, 0.2082], ["Si", 0.0, 0.25, 0.1665], ["Si", 0.25, 0.0, 0.1665], ["Si", 0.0, 0.75, 0.1665], ["Si", 0.25, 0.5, 0.1665], ["Si", 0.5, 0.25, 0.1665], ["Si", 0.75, 0.0, 0.1665], ["Si", 0.5, 0.75, 0.1665], ["Si", 0.75, 0.5, 0.1665], ["Si", 0.125, 0.125, 0.1249], ["Si", 0.375, 0.375, 0.1249], ["Si", 0.125, 0.625, 0.1249], ["Si", 0.375, 0.875, 0.1249], ["Si", 0.625, 0.125, 0.1249], ["Si", 0.875, 0.375, 0.1249], ["Si", 0.625, 0.625, 0.1249], ["Si", 0.875, 0.875, 0.1249], ["Si", 0.002, 0.996, 0.0832], ["Si", 0.255, 0.2436, 0.0812], ["Si", 0.0019, 0.4959, 0.0834], ["Si", 0.2492, 0.7541, 0.0818], ["Si", 0.4992, 0.9992, 0.0805], ["Si", 0.7541, 0.2494, 0.0839], ["Si", 0.497, 0.5026, 0.0831], ["Si", 0.7507, 0.7513, 0.0838], ["Si", 0.1332, 0.3769, 0.0408], ["Si", 0.3757, 0.1217, 0.0346], ["Si", 0.1186, 0.8735, 0.0382], ["Si", 0.3772, 0.6328, 0.0399], ["Si", 0.6262, 0.375, 0.0447], ["Si", 0.8808, 0.1251, 0.0417], ["Si", 0.6302, 0.8738, 0.0399], ["Si", 0.874, 0.6225, 0.0442], ["Si", 0.0316, 0.2267, 0.0016], ["Si", 0.2208, 0.0133, 0.994], ["Si", 0.0144, 0.7149, 0.9994], ["Si", 0.236, 0.5253, 0.9992], ["Si", 0.5356, 0.2372, 0.9992], ["Si", 0.7366, 0.0223, 0.9999], ["Si", 0.5289, 0.7283, 0.9975], ["Si", 0.7347, 0.5126, 0.0032], ["N", 0.8649, 0.8827, 0.4389], ["O", 0.2305, 0.0355, 0.5285], ["Tb", 0.3782, 0.0502, 0.6641], ["O", 0.2652, 0.1136, 0.6101], ["O", 0.1426, 0.3573, 0.9046], ["O", 0.9923, 0.0493, 0.6144], ["La", 0.405, 0.9521, 0.5636], ["O", 0.9127, 0.1165, 0.8877], ["O", 0.264, 0.8194, 0.7269], ["O", 0.4995, 0.7835, 0.951], ["La", 0.4709, 0.225, 0.8412], ["O", 0.3613, 0.0895, 0.7904], ["Tb", 0.7464, 0.4356, 0.8425], ["O", 0.75, 0.5363, 0.5423], ["O", 0.5899, 0.737, 0.7587], ["La", 0.8031, 0.7879, 0.5352], ["La", 0.8021, 0.9968, 0.6343], ["O", 0.6291, 0.1229, 0.4306], ["La", 0.7321, 0.7666, 0.9319], ["Tb", 0.0672, 0.8277, 0.7046], ["Tb", 0.7979, 0.6687, 0.6545], ["O", 0.8169, 0.0087, 0.539], ["O", 0.06, 0.5953, 0.8807], ["O", 0.478, 0.9672, 0.4574], ["Tb", 0.9526, 0.493, 0.7572], ["N", 0.9686, 0.4823, 0.4685], ["O", 0.1962, 0.2237, 0.4559], ["N", 0.3826, 0.5431, 0.7222], ["O", 0.5766, 0.8932, 0.8472], ["La", 0.9318, 0.4117, 0.571], ["O", 0.8869, 0.3497, 0.8012], ["Tb", 0.0002, 0.4905, 0.9338], ["N", 0.3661, 0.3828, 0.4339], ["O", 0.8505, 0.8397, 0.692], ["O", 0.3489, 0.7986, 0.8091], ["N", 0.7958, 0.5599, 0.7193], ["Tb", 0.4926, 0.5221, 0.9289], ["O", 0.9053, 0.5047, 0.6355], ["La", 0.9815, 0.739, 0.8368], ["La", 0.49, 0.7401, 0.479], ["N", 0.1312, 0.1327, 0.9753], ["O", 0.8529, 0.8537, 0.8806], ["N", 0.2748, 0.7839, 0.4611], ["La", 0.1277, 0.6611, 0.5047], ["O", 0.0796, 0.0381, 0.7112], ["Tb", 0.1102, 0.1735, 0.6543], ["O", 0.6512, 0.5771, 0.8889], ["N", 0.0222, 0.344, 0.7096], ["O", 0.2459, 0.9346, 0.9518], ["La", 0.3573, 0.8802, 0.8942], ["La", 0.4304, 0.7377, 0.6847], ["O", 0.5761, 0.463, 0.8044], ["La", 0.2275, 0.2911, 0.7515], ["Tb", 0.5972, 0.2374, 0.5945], ["Tb", 0.2426, 0.5102, 0.8687], ["O", 0.0246, 0.0513, 0.4625], ["O", 0.8109, 0.4454, 0.9658], ["La", 0.9245, 0.1255, 0.7495], ["O", 0.5946, 0.6161, 0.6504], ["La", 0.2471, 0.007, 0.4611], ["O", 0.0265, 0.2426, 0.5318], ["N", 0.0452, 0.6925, 0.7612], ["La", 0.191, 0.9624, 0.7941], ["Tb", 0.7459, 0.5019, 0.4778], ["O", 0.3949, 0.3775, 0.8839], ["La", 0.0117, 0.9558, 0.9236], ["Tb", 0.0003, 0.267, 0.4682], ["Tb", 0.2577, 0.6473, 0.7678], ["Tb", 0.7978, 0.7592, 0.7539], ["La", 0.0217, 0.2679, 0.8524], ["N", 0.7178, 0.7017, 0.4669], ["O", 0.8001, 0.973, 0.957], ["O", 0.499, 0.9681, 0.7119], ["Tb", 0.42, 0.4063, 0.6677], ["O", 0.7839, 0.2804, 0.4597], ["O", 0.1402, 0.9028, 0.8636], ["N", 0.1128, 0.6056, 0.9833], ["N", 0.6411, 0.134, 0.9843], ["Tb", 0.8104, 0.3612, 0.6746], ["O", 0.3507, 0.8652, 0.6296], ["La", 0.511, 0.5778, 0.5851], ["O", 0.1177, 0.3331, 0.6127], ["O", 0.7719, 0.8075, 0.6054], ["Tb", 0.214, 0.7218, 0.5998], ["O", 0.8906, 0.9307, 0.7896], ["O", 0.6037, 0.3521, 0.698], ["O", 0.3613, 0.7129, 0.5471], ["O", 0.7927, 0.1542, 0.6942], ["O", 0.5031, 0.3148, 0.9568], ["O", 0.5403, 0.5249, 0.4638], ["O", 0.2061, 0.4648, 0.8038], ["O", 0.7899, 0.2871, 0.6106], ["Tb", 0.3067, 0.2626, 0.9338], ["O", 0.3256, 0.5923, 0.6337], ["La", 0.2741, 0.2651, 0.5641], ["O", 0.1089, 0.5668, 0.5672], ["Tb", 0.6035, 0.1497, 0.7144], ["N", 0.3118, 0.2385, 0.6899], ["O", 0.3878, 0.6461, 0.8839], ["O", 0.1223, 0.6282, 0.4263], ["O", 0.0306, 0.8218, 0.5362], ["N", 0.4508, 0.3792, 0.5963], ["La", 0.7662, 0.2407, 0.9307], ["La", 0.7564, 0.0142, 0.8412], ["La", 0.1121, 0.4991, 0.6573], ["O", 0.6713, 0.2388, 0.866], ["O", 0.5635, 0.1064, 0.6443], ["O", 0.881, 0.382, 0.8907], ["O", 0.3716, 0.1145, 0.8899], ["N", 0.6281, 0.6115, 0.9821], ["N", 0.5151, 0.1265, 0.5448], ["La", 0.5538, 0.6741, 0.8331], ["O", 0.0971, 0.1591, 0.7943], ["O", 0.0811, 0.7123, 0.6517], ["Tb", 0.5942, 0.5214, 0.7405], ["O", 0.588, 0.8662, 0.5278], ["Tb", 0.4957, 0.9297, 0.7777], ["Tb", 0.6472, 0.0482, 0.5034], ["Tb", 0.02, 0.0314, 0.5468], ["O", 0.797, 0.6429, 0.8134], ["O", 0.3055, 0.4694, 0.9587], ["O", 0.6451, 0.0819, 0.7784], ["O", 0.9393, 0.7524, 0.9569]]}, "definitions": "The barrier for holes is the channel's valence edge less the insulator's, and that for electrons is the insulator's conduction edge less the channel's. By our own rule, the glass's valence edge passes over one filled level for every 20 anions, which in oxides usually puts it 0.2 to 0.7 eV under the highest, and with nitrogen can put it further. Its conduction edge passes over up to as many empty levels that are spread over fewer than ten atoms.", "run_times": ["r²SCAN and HSE06 on the channel's crystal in our DFT code (8 atoms): 26 s on 16 vCPUs (Intel Xeon).", "melt, quench and vibrations of the glass with PET-MAD, 6 runs (95 atoms): 1,534 to 2,235 s each on 4 vCPUs (AMD EPYC).", "r²SCAN relaxation of the glass in our DFT code, 6 runs (95 atoms): 331 to 864 s each on 16 vCPUs (AMD EPYC, Intel Xeon).", "levels of the glass in our DFT code, once with HSE06 and twice with dielectric-dependent PBE0, 6 runs (95 atoms): 306 to 1,058 s each on 16 vCPUs (AMD EPYC, Intel Xeon).", "melt and quench of the insulator on the channel with PET-MAD, 10 runs (211 atoms): 550 to 1,166 s each on 16 vCPUs (AMD EPYC, Intel Xeon).", "r²SCAN relaxation of the stack in our DFT code, 10 runs (211 atoms): 179 to 381 s each on 16 vCPUs (AMD EPYC)."]}